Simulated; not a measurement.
{"property": "core-level binding energies and their shifts (XPS)", "surface": "bare Cu(111)", "species": "AsCl3 (arsenic trichloride), adsorbed whole. Its As is bonded to 1 Cu of the surface; 1 of its Cl is bonded to 1 Cu of the surface.", "structure_from": "r²SCAN+rVV10 in our DFT code relaxed it, after a search with a learned potential. It's the lowest structure found in which the adsorbate stays whole, but the search also met a lower product of a reaction. In that functional it lies at -0.96 eV from the clean slab and the free adsorbate.", "series": ["Core levels after adsorption of compounds of As on bare Cu(111), changing the ligands", "Core levels after adsorption of the compounds MCl3 on bare Cu(111), changing the central atom M", "Core levels after adsorption of AsCl3 on the metals, nitrides and oxides that meet in selective deposition, changing the surface"], "slab": "The slab was cut from the bulk crystal, with 4 atomic layers. The lowest 2 are held at the bulk's places. Here its cell has 64 Cu, As and 3 Cl in all, on 0.88 nm², which makes 1.14 of the added species per nm².", "definition": "A binding energy is the energy that takes one electron out of that atom's core shell, with the other electrons relaxed and the nuclei held, as in the main line of an X-ray photoelectron spectrum (XPS). It counts from the Fermi level. For a shift from a gas, the clean face's work function is added. A shift is this line less the other, so that a positive one is a higher binding energy. Its initial-state part is the change in the depth of the shell's Kohn–Sham level without a hole, and its final-state part is the rest, which is negative where the hole is better screened. Satellites, multiplets and vibrations are left out.", "method": "Plane-wave PAW DFT in VASP 6.6.1, in r²SCAN, RPBE and PBEsol, all on that one structure, with a cutoff of 450 eV, real-space projectors, Gaussian smearing of 0.15 eV, a shifted 4×4 mesh, and the Coulomb kernel cut off across the vacuum. The PAW files are Cu, As_GW and Cl_GW. Each energy is the difference of two self-consistent total energies, with and without the hole (ΔSCF). The hole is spherical and has no spin, and the rest of the core is frozen. The runs have no spin. The electron goes to the Fermi level. Our own classical correction, for a charge and its mirror image with the calculated dipole, takes out the repulsion of the hole's periodic images. Charges are Bader's, from critic2, and count the hole's own. They're only a rough guide to a shift, since a hole makes its atom's basin swell, and the border between two atoms of one element moves easily. So a species' gain of Bader electrons overstates what the hole draws from the slab, most of all where its atom is bonded to the surface. A bond here is a distance within about 0.4 Å of the sum of two covalent radii.", "scale": "The calculation gives only differences, so each functional is made to match one measured line of each element, which no shift depends on: As 3d5/2 at 41.7 eV from the Fermi level in arsenic (as given by the X-Ray Data Booklet); Cl 2p3/2 at 207.39 eV in HCl gas (as given by Beach, 1985); Cu 2p3/2 at 932.7 eV from the Fermi level in copper (as given by the X-Ray Data Booklet).", "known_errors": "Our lab check was on faces of metals, clean and with atoms or small molecules. r²SCAN missed 19 measured shifts of the substrate's own top atoms by 0.07 eV on average, or 20% of their mean size (RPBE by 0.06 eV and PBEsol by 0.06 eV), and by 0.1 at most, and had the right sign in 15 of the 15 of 0.2 eV or more. It missed 34 binding energies by 0.20 eV on average, or 0.05% (RPBE by 0.26 eV and PBEsol by 0.27 eV), and by 0.7 at most. In a change of those from one species or surface to another it missed by 0.29 eV, or 23% of the changes' mean size. That met our own marks. It had no case like this one, with such a species on this sort of substrate, so these values' errors may be larger. The scale of As is set in a metallic crystal, and carries over to other materials less well. On such scales r²SCAN's binding energies of gases were off from measurements by -0.1 to +0.1 eV for Sn, -1.2 to -0.3 eV for Ti, -1.1 to -0.3 eV for Cr, +0.3 to +0.4 eV for Fe and +0.2 to +0.9 eV for Co (at most 0.3%), and no other element was tested. A distance between such a line and another element's has that error too, and shifts between like compounds should be surer. On the molecules by which we chose the PAW files, r²SCAN's shifts differed on average from those of all-electron PySCF, whose whole core relaxes, by 0.07 eV for As (3%; 3 molecules; 0.03 eV in the final-state part alone), 0.09 eV for Cl (3%; 7 molecules; 0.03 eV in the final-state part alone) and 0.09 eV for Cu (16%; 3 molecules; 0.10 eV in the final-state part alone). In tests on Al, Cu or Ru, a line moved by 0.02 eV on average and 0.07 at most with the holes twice as far apart, at the same coverage (6 holes, in PBEsol); by 0.01 eV on average and 0.02 at most with a finer k-mesh (6 holes, in PBEsol); by 0.04 eV on average and 0.14 at most with a cutoff of 600 eV and exact projectors (6 holes, in r²SCAN). At the top of a tall species the holes' distance moved one by 0.11 eV. No thicker slab of a metal was tested. No shift of a surface species from a free molecule was checked against measurements, and such a one also has the error of the face's vacuum level. The lines are for this coverage, and include the field of the species in the other cells. In three PBEsol tests outside metals, a quarter of the coverage moved a line by 0.14 to 0.37 eV, or 14 to 27% of the species' change to the vacuum level. A line also depends on its structure: bonds 0.02 Å shorter moved one molecule's Hf 4f by 0.22 eV.", "substrate": {"about": "Its own lines are of a hole in a supercell of 64 atoms of the bulk crystal, at the slab's calculated lattice. The scales' crystals have lattices of their own, so even a pure metal's line can differ a little from the one that sets its scale.", "binding_energy_eV": {"Cu 2p3/2": {"r²SCAN": 932.8, "RPBE": 932.81, "PBEsol": 932.81}}, "clean_face's_work_function_eV": {"r²SCAN": 4.85, "RPBE": 4.61, "PBEsol": 4.92}, "work_function_with_the_species_in_r²SCAN_eV": 5.13}, "lines": [{"line": "As 3d5/2", "atom": "As1", "which_is": "As in AsCl3, bonded to 3 Cl, and to Cu of the surface", "atoms_like_it_with_itself": 1, "bond_lengths_ang": {"Cl": [2.21, 2.21, 2.32], "surface Cu": [2.32]}, "height_over_the_clean_face's_outermost_heavy_atom_ang": 2.3, "binding_energy_eV": {"r²SCAN": 43.14, "RPBE": 43.06, "PBEsol": 43.02}, "shifts": [{"from": "free AsCl3's As bonded to 3 Cl", "eV": {"r²SCAN": -3.49, "RPBE": -3.57, "PBEsol": -3.33}, "initial-state_part_in_r²SCAN_eV": 0.11, "final-state_part_in_r²SCAN_eV": -3.6}], "in_r²SCAN": {"bader_charge_without_and_with_the_hole_e": [1.11, 0.73], "species'_gain_of_bader_electrons_with_the_hole": 1.11, "correction_for_the_hole's_images_already_included_eV": 0.0}}, {"line": "Cl 2p3/2", "atom": "Cl2", "which_is": "Cl in AsCl3, bonded to As, and to Cu of the surface", "atoms_like_it_with_itself": 1, "bond_lengths_ang": {"As": [2.32], "surface Cu": [2.49]}, "height_over_the_clean_face's_outermost_heavy_atom_ang": 2.6, "binding_energy_eV": {"r²SCAN": 198.35, "RPBE": 198.38, "PBEsol": 198.39}, "shifts": [{"from": "free AsCl3's Cl bonded to As", "eV": {"r²SCAN": -2.83, "RPBE": -2.94, "PBEsol": -2.72}, "initial-state_part_in_r²SCAN_eV": 0.28, "final-state_part_in_r²SCAN_eV": -3.11}], "in_r²SCAN": {"bader_charge_without_and_with_the_hole_e": [-0.46, 0.0], "species'_gain_of_bader_electrons_with_the_hole": 0.77, "correction_for_the_hole's_images_already_included_eV": 0.0}}, {"line": "Cl 2p3/2", "atom": "Cl3", "which_is": "Cl in AsCl3, bonded to As", "atoms_like_it_with_itself": 2, "bond_lengths_ang": {"As": [2.21]}, "height_over_the_clean_face's_outermost_heavy_atom_ang": 3.6, "binding_energy_eV": {"r²SCAN": 198.3, "RPBE": 198.31, "PBEsol": 198.3}, "shifts": [{"from": "free AsCl3's Cl bonded to As", "eV": {"r²SCAN": -2.88, "RPBE": -3.01, "PBEsol": -2.81}, "initial-state_part_in_r²SCAN_eV": -0.04, "final-state_part_in_r²SCAN_eV": -2.84}], "in_r²SCAN": {"bader_charge_without_and_with_the_hole_e": [-0.43, 0.04], "species'_gain_of_bader_electrons_with_the_hole": 0.79, "correction_for_the_hole's_images_already_included_eV": -0.03}}, {"line": "Cu 2p3/2", "atom": "Cu4", "which_is": "surface Cu bonded to 9 Cu, and to As of the species", "atoms_like_it_with_itself": 1, "bond_lengths_ang": {"Cu": "2.48 to 2.58", "species As": [2.32]}, "height_over_the_clean_face's_outermost_heavy_atom_ang": 0.0, "binding_energy_eV": {"r²SCAN": 933.19, "RPBE": 933.18, "PBEsol": 933.18}, "shifts": [{"from": "the substrate's own line", "eV": {"r²SCAN": 0.39, "RPBE": 0.37, "PBEsol": 0.36}, "initial-state_part_in_r²SCAN_eV": 0.49, "final-state_part_in_r²SCAN_eV": -0.1}], "in_r²SCAN": {"bader_charge_without_and_with_the_hole_e": [-0.07, 0.42], "correction_for_the_hole's_images_already_included_eV": 0.0}}, {"line": "Cu 2p3/2", "atom": "Cu5", "which_is": "surface Cu bonded to 9 Cu, and to Cl of the species", "atoms_like_it_with_itself": 1, "bond_lengths_ang": {"Cu": "2.51 to 2.58", "species Cl": [2.49]}, "height_over_the_clean_face's_outermost_heavy_atom_ang": 0.1, "binding_energy_eV": {"r²SCAN": 932.61, "RPBE": 932.6, "PBEsol": 932.61}, "shifts": [{"from": "the substrate's own line", "eV": {"r²SCAN": -0.19, "RPBE": -0.21, "PBEsol": -0.2}, "initial-state_part_in_r²SCAN_eV": -0.26, "final-state_part_in_r²SCAN_eV": 0.07}], "in_r²SCAN": {"bader_charge_without_and_with_the_hole_e": [0.11, 0.61], "correction_for_the_hole's_images_already_included_eV": 0.0}}], "agreement_of_the_functionals": {"shifts_whose_sign_they_agree_on": 5, "shifts_whose_sign_they_disagree_on": 0, "their_mean_span": "0.14 eV, or 7% of the shifts' mean size"}, "clean_face's_top_atoms'_binding_energies_in_r²SCAN_eV": ["Cu bonded to 9 Cu, 0.0 Å deep: 932.48", "Cu bonded to 12 Cu, 2.0 Å deep: 932.77"], "structure": {"about": "In Å, with z along the outward normal. The atoms with lines are numbered, and the rest of the species and the slab's nearest atoms follow.", "cell_ang": [[10.07, 0.0, 0.0], [-5.035, 8.721, 0.0], [0.0, 0.0, 20.0]], "atoms": ["As1 0.00 0.00 0.00", "Cl2 -1.12 2.01 0.29", "Cl3 1.73 0.26 1.34", "Cu4 0.17 -0.22 -2.30", "Cu5 -1.13 2.02 -2.20", "Cl -1.28 -1.36 1.18", "Cu -1.10 0.54 -4.29", "Cu 0.16 -1.65 -4.32", "Cu 1.42 0.53 -4.32", "Cu 1.42 -2.38 -2.29", "Cu -2.38 4.19 -2.29", "Cu -2.35 2.71 -4.30", "Cu 2.68 -0.19 -2.28", "Cu -1.12 -2.38 -2.28", "Cu 0.16 4.19 -2.29", "Cu -3.65 1.99 -2.30", "Cu 0.15 2.71 -4.29", "Cu 1.43 2.00 -2.31", "Cu -2.39 -0.20 -2.30", "Cu 2.68 -1.65 -4.31", "Cu -2.35 -1.65 -4.32", "Cu -1.10 4.89 -4.31", "Cu -3.62 0.53 -4.32"]}, "run_times": ["the ground state of a slab in VASP, in PBEsol and then RPBE and then r²SCAN (68 atoms): 1,922 s on 16 vCPUs (Intel Xeon).", "a core hole of a slab in VASP, in PBEsol and then RPBE and then r²SCAN, 5 runs (68 atoms): 1,159 to 1,760 s each on 16 vCPUs (AMD EPYC, Intel Xeon)."]}